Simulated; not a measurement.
{"formula": "La5Ir3Al2", "space_group": "I2_13", "property": "relaxed structure and formation energy", "method": {"name": "r²SCAN", "program": "our DFT code", "known_error": "On alloys and other crystals with few anions or none in our tests, it missed measured formation enthalpies by 0.05 eV per atom and volumes by 1.5% on average. Its competing phases and elements may have used any of our builds. Put on one zero, their energies agreed within 0.13 meV per atom in nine of ten, but about one magnetic run in fifty ended in another state."}, "notes": ["A learned potential took the relaxation's first steps, and DFT finished it. No distortion of lower symmetry was looked for, except any that an order of spins or orbitals brings, so the crystal may be unstable against one.", "The values with spin–orbit coupling rest on a further run, with no atom moved and the spins started along c. All the others leave it out. In our tests on six compounds, our DFT code and VASP differed by 0.01 eV per atom on average in the coupling's effect on the formation energy.", "The hull is built from a list of measured and predicted phases of these elements, in the same method. Most of those were relaxed by a learned potential and then loosely by DFT, which in a few left the potential's cell as it was.", "In our tests the cohesive energies of 22 transition metals missed by 0.4 eV per atom on average, and a compound carries its elements' errors in proportion.", "The states at the Fermi level are averaged over about 0.1 eV.", "A label such as La1 counts that element's sites, in the structure's order.", "The formation energy is relative to double hcp La, fcc Ir and fcc Al.", "Our list of phases has no other structure of this formula, so none was compared."], "caution": "Some of these results are doubtful; see the notes after them.", "values": {"formation_energy_eV_per_atom": -0.77, "energy_above_hull_meV_per_atom": 0, "cohesive_energy_eV_per_atom": 5.59, "band_gap_eV": 0.0, "states_at_fermi_level_per_eV_per_atom": 1.01, "unenhanced_sommerfeld_coefficient_mJ_per_K2_per_mol_of_atoms": 2.39, "density_g_per_cm3": 8.74, "volume_Å3_per_atom": 25.19, "magnetic_order": "ferromagnetic", "kind_of_order_is_decided_in_this_method": true, "net_moment_μB_per_formula_unit": 0.79, "formation_energy_with_spin_orbit_eV_per_atom": -0.758, "band_gap_with_spin_orbit_eV": 0.0, "dimensions_of_bonding": 3, "is_polar": false, "nearest_neighbours_Å": {"Ir–Al": 2.65, "La–Ir": 2.83}, "neighbours": {"La1": "3 Ir at 3.01 Å, 1 Al at 3.34 Å and 9 La (3 at 3.58, 3 at 3.76 and 3 at 3.77 Å)", "La2": "4 Ir (2 at 2.83 and 2 at 3.41 Å, the nearest two 155° apart), 4 Al (2 at 3.34 and 2 at 3.35 Å) and 4 La (2 at 3.76 and 2 at 3.77 Å)", "Ir": "2 Al at 2.65 Å and 6 La (2 at 2.83, 2 at 3.01 and 2 at 3.41 Å)", "Al": "3 Ir at 2.65 Å and 7 La (4 at 3.34 and 3 at 3.35 Å)"}, "lowest_mixture_of_other_formulas": [{"formula": "La2Ir", "space_group": "Pnma", "share_of_atoms": 0.6, "formation_energy_eV_per_atom": -0.685, "structure_is_from": "Alexandria"}, {"formula": "LaIrAl2", "space_group": "Cmcm", "share_of_atoms": 0.4, "formation_energy_eV_per_atom": -0.871, "structure_is_by_analogy": true}], "energy_above_that_mixture_meV_per_atom": -11}, "structure": {"cell": {"a": 10.025}, "sites": [["La", "8a", 0.1069, 0.1069, 0.1069], ["La", "12b", 0.438, 0, 0.25], ["Ir", "12b", 0.8656, 0, 0.25], ["Al", "8a", 0.2992, 0.2992, 0.2992]], "relaxed_in": "r²SCAN", "before_relaxation": {"source": "a guess, made by putting other elements into another crystal's structure, and relaxing or resizing it with learned potentials", "space_group": "I2_13", "cell": {"a": 9.989}, "sites": [["La", "8a", 0.1065, 0.1065, 0.1065], ["La", "12b", 0.4416, 0, 0.25], ["Ir", "12b", 0.8689, 0, 0.25], ["Al", "8a", 0.296, 0.296, 0.296]]}}, "notes_on_the_results": {"notes": ["The relaxed crystal is itself among the listed phases, one built by analogy with a form of La₅Ru₃Al₂.", "DFT often gives a metal weak moments that the real one lacks, so this one's may not be real.", "Its states at the Fermi level have no value with spin–orbit coupling, since the ground state and the further runs with it and without it don't all have the same net moment, which may or may not be the coupling's doing."]}, "run_times": {"relaxation_and_ground_state": ["The learned potential PET-MAD, first guess at the structure, which DFT may not use (20 atoms): 25 s on 4 vCPUs (AMD EPYC).", "Our DFT code, r²SCAN single point, 6 runs (20 atoms): from 18 s (4×4×4 k-mesh, light settings) to 70 s (4×4×4 k-mesh, spin-polarised, light settings) on 4 vCPUs (AMD EPYC), summing to 5.2 min.", "Our DFT code, r²SCAN single point, 5 runs (20 atoms): from 18 s (6×6×6 k-mesh) to 66 s (6×6×6 k-mesh, spin-polarised) on 16 vCPUs (AMD EPYC), summing to 4.4 min.", "Our DFT code, r²SCAN relaxation (20 atoms, 5×5×5 k-mesh, spin-polarised, 5 steps): 57 s on 16 vCPUs (AMD EPYC).", "Our DFT code, r²SCAN single point with band energies (20 atoms, 6×6×6 k-mesh, bands at 35 k-points, spin-polarised): 1.7 min on 16 vCPUs (AMD EPYC).", "Our DFT code, r²SCAN single point with density of states (20 atoms, 32 k-points, 256-point k-mesh for the density of states, spin-polarised): 29 s on 16 vCPUs (Intel Xeon).", "Our DFT code, r²SCAN+SOC single point with density of states (20 atoms, 32 k-points, 256-point k-mesh for the density of states): 3.4 min on 16 vCPUs (AMD EPYC).", "Together these used 3.3 vCPU-hours."]}}